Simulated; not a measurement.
{"property": "capture of carriers at a defect's level", "host": "wurtzite AlN", "formula": "AlN", "space_group": "P6_3mc", "defect": "Ge on a site of Al next to a vacancy of N", "symbol": "Ge_Al–v_N", "level": "(+2/+1)", "series": ["Capture at the levels of Ge_Al–v_N in wurtzite AlN", "Capture at the (+2/+1) level of Ge_Al in wurtzite AlN, alone and with a neighbouring defect", "Capture at the (+2/+1) level of v_N in wurtzite AlN, alone and with a neighbouring defect"], "method": "Every value is calculated by DFT, and not measured, in our plane-wave PAW DFT code. Each is under its method's name: the screened hybrid HSE06; DD-r²SCAN, which is r²SCAN with a share of 1/ε∞ = 0.236 of unscreened exact exchange; the middle-range hybrid HISS; or plain r²SCAN, whose gap is too narrow. The cell has 160 sites, on r²SCAN's lattice, with one mean-value k-point and smooth cutoffs centred on 480 eV (HSE06 and HISS) and 510 eV (DD-r²SCAN and r²SCAN). Each charge's start came from a search of many sites, shapes and spins in r²SCAN and HSE06, on an earlier build. HSE06 relaxed those starts. To find two states that a downhill path joins, one charge's structure is then given the other charge and relaxed. Each method relaxed both states at those spins, and followed each along the line through the minima, with closed shells kept unpolarised. Lower electronic states were searched for at both minima's structures, and not at the other points. The points take a looser SCF tolerance than the default, which moved a test's energy by under 0.2 meV. Where the carrier leaves its orbital on the defect, the difference of the two curves is extended as a straight line. Levels have Kumagai and Oba's correction (Phys. Rev. B 89, 195205), and count from that method's own band edges. The ions beyond the cell are added, as a second vibration that a point charge displaces, to the relaxation energies, Huang–Rhys factors, light, barriers and cross-sections. Cross-sections follow Alkauskas, Yan and Van de Walle (Phys. Rev. B 90, 075202), on each method's anharmonic curves. All take HSE06's electron–phonon coupling with the bands within 26 meV of the edge, uncorrected for the cell's charge, and a point charge's Sommerfeld factor at HSE06's harmonic mean mass. That analysis is by our own code. There is no spin–orbit coupling, dispersion term, vibrational entropy or narrowing of the gap by vibrations.", "lab_check": {"result": "This kind missed most of the marks that were set before it was compared with measurements. Only its levels passed. The figures are HSE06's, mostly for Si, Ge and GaN, and no gate oxide or silicon nitride was checked.", "levels": "Passed in HSE06 and DD-r²SCAN, and missed in the other two. 55 of 57 were found, and missed by 0.13 eV on average (10% of the gap), and by up to 0.67. DD-r²SCAN's missed by 0.13, HISS's by 0.18 and r²SCAN's by 0.28. Differences within a host missed by 0.14 eV, which is 90% of their mean size, though those over 0.2 eV had the right sign in 93% of pairs. The only three in oxides (Ga₂O₃ and ZnO) were all about 0.4 eV too shallow (34 to 71% of their depth). HSE06's gaps of GaN and AlN are 8% too narrow, and the other hybrids' 5 to 16% too wide. Oxides' gaps may be further off.", "relaxation_energies": "Missed. 20 were too large by 0.17 eV on average (53% of the measured mean), as an offset and not a factor, and the other hybrids' were larger still. In GaN about 0.07 eV of that comes from how the measured ones are defined. Changes within a host were good to 28%, and those over 0.1 eV had the right sign in 96% of pairs. Ten phonon energies were 37% too low, largely as they leave out the ions beyond the cell.", "light": "Missed. All 16 energies were too low, by 0.45 eV on average (17%; DD-r²SCAN's missed by 12% and HISS's by 11%) and by up to 1.3 in ZnO, though changes over 0.2 eV within a host all had the right sign. Ten widths in GaN were within 11% on average, but their order was unreliable.", "cross_sections": "Missed badly. 30 of 44 got a value. The 16 that release under three times their relaxation energy were off by a median factor of 10, and by up to 10⁵. The other 14 were off by a median factor of about 6,000, and by up to 10¹⁰ or more, nearly all too low, as were all 7 at attractive centres.", "barriers": "Missed. The cross-sections' own had a value for only 11, which missed by 0.02 eV on average, or as much as their size. Of the 16 classical barriers on the curves, 8 were under 0.1 eV, and the rest were 0.12 to 2.3 eV. So a high barrier or a small cross-section here doesn't show that the real capture is slow."}, "known_error": "A random sample, of 69 levels of 25 defects, was repeated in HSE06 in a cell about twice as large, at one k-point. In gaps over 2 eV the levels moved by 0.3% of the gap on average, the relaxation energies by 1.5% of their mean and the barriers by 5% of theirs. In narrower gaps those were 1.3%, 7% and 27%, the last mostly in a few cases. Cross-sections typically moved under twofold, but at worst by over 10⁵ (in Ge). By the later, fuller set of those repeats, about one in nine distances between the minima, and one in seven Huang–Rhys factors, moved by 10% or more. Searching 26 crossings in all coordinates changed their barriers by about 20% of their mean, and lowered 5 by over 0.1 eV. In a small cell, VASP's HSE06 repeated 172 sums of the two relaxation energies to 0.3% of their mean in the wider gaps, and to 0.5% in the narrower. In one more it ended in another electronic state, and was 55% higher. A barrier that rests on an extended curve is rough. Searching 61 defects again, with three times the random moves, found a lower state at 7 of their 183 stable charges (4%).", "definitions": "Q is the mass-weighted distance along the straight line from the higher charge's minimum (x = 0) to the lower's (x = 1). A charge's relaxation energy is its energy at the other's structure above its own minimum. Its phonon energy is from the cell's curvature along Q about that minimum, and its Huang–Rhys factor counts the phonons in its relaxation. A barrier on the curves is the least classical energy at which the two states meet, with the carrier at its band's edge. Tunnelling or a crossing off the line can make a real activation energy far lower, and a repulsive centre's field adds to it. Marcus's is (released − λ)²/4λ, for the mean relaxation energy λ, where the two are within twofold. A capture is inverted if it releases more than the final charge's relaxation energy. Light's energies are vertical ones, between the level and that band's edge. They're given where they lie in the gap and both charges keep the carrier on the defect, and don't show that it glows. A width is at half height, for a Gaussian. It takes one vibration along the line for all those in the cell, and so is narrower than they would give wherever soft and stiff ones both take part. A cross-section is for direct capture by many phonons alone, into one final structure, and is the coefficient over √(3kT/m), with the density-of-states mass. It leaves out capture through excited or hydrogen-like states, other vibrations, Auger capture and light, so a real one can be far larger. The carrier is taken to be in its band, though many oxides trap holes by themselves. A host's atom between the sites, with an empty site beside it, has sometimes just swung aside by about 1 Å, with its bonds whole. A small v is a vacancy.", "band_gap_eV": {"HSE06": 5.59, "DD-r²SCAN": 6.65, "HISS": 6.62, "r²SCAN": 4.91}, "level_above_valence_band_eV": {"HSE06": 3.01, "DD-r²SCAN": 3.5, "HISS": 3.59, "r²SCAN": 2.36}, "distance_between_the_minima_u½Å": {"HSE06": 2.67, "DD-r²SCAN": 2.87, "HISS": 2.82, "r²SCAN": 2.64}, "longest_move_of_an_atom_Å": {"HSE06": 0.35, "DD-r²SCAN": 0.39, "HISS": 0.38, "r²SCAN": 0.35}, "part_of_each_relaxation_energy_from_ions_beyond_the_cell_eV": 0.2, "states": [{"charge": 2, "net_spin_μB": 0, "structure_in_HSE06": "One Ge lies on a 4-fold site of Al, with 3 N at 1.91 to 1.92 Å. A 4-fold site of N is empty, 1.73 Å from the Ge.", "relaxation_energy_eV": {"HSE06": 0.94, "DD-r²SCAN": 0.98, "HISS": 1.02, "r²SCAN": 0.9}, "phonon_energy_meV": {"HSE06": 28, "DD-r²SCAN": 27, "HISS": 28, "r²SCAN": 28}, "Huang_Rhys_factor": {"HSE06": 28.0, "DD-r²SCAN": 31.0, "HISS": 31.0, "r²SCAN": 27.0}}, {"charge": 1, "net_spin_μB": 1, "structure_in_HSE06": "One Ge lies on a 4-fold site of Al, with 3 N at 1.93 Å. A 4-fold site of N is empty, 1.83 Å from the Ge.", "relaxation_energy_eV": {"HSE06": 1.02, "DD-r²SCAN": 1.11, "HISS": 1.12, "r²SCAN": 1.01}, "phonon_energy_meV": {"HSE06": 34, "DD-r²SCAN": 34, "HISS": 34, "r²SCAN": 34}, "Huang_Rhys_factor": {"HSE06": 26.0, "DD-r²SCAN": 29.0, "HISS": 28.0, "r²SCAN": 26.0}}], "electron_capture": {"reaction": "Ge_Al–v_N(+2) + e⁻ → Ge_Al–v_N(+1)", "centre": "attractive", "energy_released_eV": {"HSE06": 2.58, "DD-r²SCAN": 3.14, "HISS": 3.03, "r²SCAN": 2.55}, "barrier_rests_on_an_extended_curve_in": "HSE06, DD-r²SCAN, HISS and r²SCAN", "Marcus's_barrier_eV": {"HSE06": 0.65, "DD-r²SCAN": 1.05, "HISS": 0.89, "r²SCAN": 0.66}, "emitted_light_eV": {"HSE06": 1.56, "DD-r²SCAN": 2.04, "HISS": 1.91, "r²SCAN": 1.53}, "its_width_at_0_K_eV": {"HSE06": 0.5, "DD-r²SCAN": 0.51, "HISS": 0.51, "r²SCAN": 0.5}, "absorbed_light_that_frees_the_carrier_eV": {"HSE06": 3.52, "DD-r²SCAN": 4.13, "HISS": 4.05, "r²SCAN": 3.44}, "doubts_on_the_cross_section": "An attractive centre often captures much faster through its hydrogen-like states.", "direct_multiphonon_cross_section_at_300_K_cm²": {"HSE06": 1.2e-19, "DD-r²SCAN": 5.5e-23, "HISS": 6.4e-22, "r²SCAN": 1.8e-19}, "its_range_among_the_hybrids_in_decades": 3.3, "in_HSE06": {"coupling_eV_per_u½Å": 0.019, "coupling_taken_at": "Ge_Al–v_N(+1)", "Sommerfeld_factor_at_300_K": 22.0, "coefficient_at_300_K_cm³_per_s": 2.6e-12, "cross_section_cm²": {"150 K": 3.4e-20, "450 K": 5.5e-19}, "its_activation_energy_near_300_K_eV": 0.08}}, "hole_capture": {"reaction": "Ge_Al–v_N(+1) + h⁺ → Ge_Al–v_N(+2)", "centre": "repulsive", "energy_released_eV": {"HSE06": 3.01, "DD-r²SCAN": 3.5, "HISS": 3.59, "r²SCAN": 2.36}, "barrier_on_the_curves_eV": {"DD-r²SCAN": "over 2.5"}, "Marcus's_barrier_eV": {"HSE06": 1.05, "DD-r²SCAN": 1.45, "HISS": 1.49, "r²SCAN": 0.52}, "emitted_light_eV": {"HSE06": 2.07, "DD-r²SCAN": 2.52, "HISS": 2.57, "r²SCAN": 1.46}, "its_width_at_0_K_eV": {"HSE06": 0.49, "DD-r²SCAN": 0.49, "HISS": 0.51, "r²SCAN": 0.48}, "absorbed_light_that_frees_the_carrier_eV": {"HSE06": 4.04, "DD-r²SCAN": 4.61, "HISS": 4.71, "r²SCAN": 3.37}, "doubts_on_the_cross_section": "In HSE06 the capture releases over three times its relaxation energy, where one vibration gives far too little, and other routes usually take over.", "direct_multiphonon_cross_section_at_300_K_cm²": {"HSE06": "under 1e-24", "DD-r²SCAN": "under 1e-24", "HISS": "under 1e-24", "r²SCAN": 2.7e-23}, "in_HSE06": {"coupling_eV_per_u½Å": 0.024, "coupling_taken_at": "Ge_Al–v_N(+2)", "Sommerfeld_factor_at_300_K": 0.0011}}, "agreement_between_methods": {"the_level_lies": {"in the gap's upper half": "HSE06, DD-r²SCAN and HISS", "in the gap's lower half": "r²SCAN"}, "the_lower_barrier_on_the_curves_is": {"the electron's": "HSE06, DD-r²SCAN, HISS and r²SCAN"}, "the_electron's_capture_is": {"inverted": "HSE06, DD-r²SCAN, HISS and r²SCAN"}, "the_hole's_capture_is": {"inverted": "HSE06, DD-r²SCAN, HISS and r²SCAN"}, "range_of_λ_among_the_hybrids_as_percent_of_its_mean": 9}, "atoms_in_HSE06": {"orbital_that_takes_the_carrier": "By Löwdin's projections at x = 0.5 and one k-point, which can make like atoms differ, it has 24% on Ge1 (mostly s), 15% on Al1 (mostly p), 14% on Al2 (mostly p) and 9% on Al3 (mostly p), and 2% on the half of the atoms that is furthest from the defect.", "bonds_and_near_distances_that_change_most_Å_from_+2_to_+1": ["Al3–Al2 3.568 → 3.124", "Al1–Al3 3.564 → 3.125", "Al1–Al2 3.390 → 3.097", "Al3–N6 1.821 → 1.875", "Al2–N8 1.834 → 1.880", "Al4–N9 1.958 → 1.912", "N7–Al1 1.835 → 1.879", "Al2–N5 1.847 → 1.890", "Al1–N4 1.848 → 1.891"], "shortest_distances_between_a_vacancy's_neighbours_Å": ["Al–Ge 3.10 → 3.09 (3.11 in the perfect crystal)", "Al–Ge 3.10 → 3.11 (3.11 in the perfect crystal)", "Al–Ge 3.32 → 3.14 (3.07 in the perfect crystal)", "Al–Al 3.39 → 3.10 (3.11 in the perfect crystal)", "Al–Al 3.56 → 3.13 (3.07 in the perfect crystal)", "Al–Al 3.57 → 3.12 (3.07 in the perfect crystal)"], "columns": "atom | place at x = 0, in Å from the defect's middle | move to x = 1, in Å | moments at x = 0 and 1, in μB | Bader charges likewise", "nearest_atoms": ["Ge1 | -0.71 0.41 0.28 | -0.07 0.05 0.04 | 0.00 0.21 | 1.00 1.13", "N1 | -0.82 2.23 -0.28 | -0.05 0.06 0.01 | 0.00 0.04 | -2.20 -2.22", "N2 | -2.35 -0.40 -0.28 | -0.06 0.01 0.01 | 0.00 0.04 | -2.20 -2.22", "N3 | -0.83 0.48 2.19 | -0.04 0.03 0.06 | 0.00 0.05 | -2.22 -2.23", "Al1 | 0.69 -2.35 0.37 | 0.08 0.12 -0.09 | 0.00 0.13 | 2.36 2.04", "Al2 | 2.39 0.58 0.37 | -0.08 -0.13 -0.09 | 0.00 0.12 | 2.36 2.08", "N4 | 0.71 -2.20 2.21 | 0.01 0.02 -0.04 | 0.00 0.00 | -2.48 -2.48", "N5 | 2.26 0.49 2.21 | -0.01 -0.01 -0.04 | 0.00 0.00 | -2.48 -2.48", "N6 | -0.87 0.50 -2.80 | 0.06 -0.03 0.06 | 0.00 0.00 | -2.49 -2.47", "N7 | -0.85 -3.10 -0.29 | 0.04 0.04 0.00 | 0.00 0.00 | -2.48 -2.48", "N8 | 2.26 2.29 -0.29 | -0.02 -0.05 0.00 | 0.00 0.00 | -2.48 -2.48", "N9 | 0.71 -0.41 -5.19 | 0.01 -0.01 -0.06 | 0.00 0.00 | -2.49 -2.48", "Al4 | 0.71 -0.41 -7.14 | 0.00 0.00 -0.02 | 0.00 0.00 | 2.48 2.48"]}, "curves_in_HSE06": {"columns": "x | Q in u½Å | the cell's energy in eV above its own minimum, of Ge_Al–v_N(+2) | of Ge_Al–v_N(+1). Brackets mark a point that the curve leaves out, as one charge's electrons are changing their state there or before it, and a dash one that wasn't obtained.", "points": ["-1.84 | -4.90 | 2.680 | –", "-1.41 | -3.77 | 1.444 | –", "-0.95 | -2.53 | 0.613 | (2.421)", "-0.45 | -1.20 | 0.136 | 1.584", "0.00 | 0.00 | 0.000 | 0.824", "0.25 | 0.67 | 0.043 | 0.486", "0.75 | 2.00 | 0.404 | 0.059", "1.00 | 2.67 | 0.738 | 0.000", "1.39 | 3.71 | 1.492 | 0.160", "1.74 | 4.66 | 2.470 | 0.623", "2.09 | 5.59 | 3.733 | 1.426", "2.44 | 6.50 | 5.343 | 2.634"]}, "host_crystal": {"primitive_cell_Å": ["3.1071 0.0000 0.0000", "-1.5536 2.6908 0.0000", "0.0000 0.0000 4.9789"], "supercell_matrix": [[-4, 0, 0], [1, -2, 2], [2, 5, 0]], "nearest_image_Å": 12.4, "means_over_directions_in_r²SCAN": {"optical_permittivity": 4.24, "static_permittivity": 8.23, "mean_longitudinal_optical_phonon_meV": 113}, "masses_of_one_band_and_valley_in_HSE06": {"electron": {"density_of_states": 0.3, "harmonic_mean": 0.3}, "hole": {"density_of_states": 1.6, "harmonic_mean": 0.64}}}, "run_times": ["HSE06 relaxation and search for lower electronic states in our DFT code, 3 runs (159 atoms): 15 to 27 s each on one H100.", "HSE06 in our DFT code: both charges' relaxations, the points of both curves, and the searches for lower electronic states (159 atoms): 102 s on one H100.", "HSE06 relaxation of the perfect supercell, and band edges in the primitive cell, in our DFT code (160 atoms): 16 s on one H200.", "HSE06 electron–phonon couplings with the band edges in our DFT code (159 atoms): 80 s on one H100.", "DD-r²SCAN in our DFT code: both charges' relaxations, the points of both curves, and the searches for lower electronic states (159 atoms): 149 s on one H100.", "DD-r²SCAN relaxation of the perfect supercell, and band edges in the primitive cell, in our DFT code (160 atoms): 17 s on one H200.", "HISS in our DFT code: both charges' relaxations, the points of both curves, and the searches for lower electronic states (159 atoms): 142 s on one H100.", "HISS relaxation of the perfect supercell, and band edges in the primitive cell, in our DFT code (160 atoms): 34 s on one H200.", "r²SCAN in our DFT code: both charges' relaxations, the points of both curves, and the searches for lower electronic states (159 atoms): 446 s on 32 vCPUs (AMD EPYC 9755).", "r²SCAN relaxation of the perfect supercell, and band edges in the primitive cell, in our DFT code (160 atoms): 12 s on one H200."]}